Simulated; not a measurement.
{"film": "amorphous Ge₂As₃Se₅", "guest": "Ca", "method": "Plane-wave PAW DFT in our DFT code, at Γ, in fixed periodic cells with one added atom of the guest. Many starts were proposed by a learned potential, and r²SCAN found every structure here, with a cutoff of 330 eV, coarse grids and a held total spin. Energies are single points at those structures, with a free spin and the program's search for lower electronic states, in r²SCAN, r²SCAN+rVV10 and PBEsol at 570 eV, and in HSE06 and DD-PBE0 at 510 eV. (The cutoffs are smooth, and the program's warnings quote their upper ends, 10% higher.) Another method may prefer another site, spin or path than r²SCAN's. DD-PBE0 is PBE0 with 1/ε∞ of exact exchange, here 0.14. A full shell with a wide gap was tested for a magnetic state only in r²SCAN. There is no spin–orbit coupling, and no thermal or zero-point term. A cell's highest filled and lowest empty Kohn–Sham levels are given where they lie at the guest, shifted for its images, which can put them outside the gap.", "cells": "The film is modelled by 6 periodic cells, with no surface, which were chosen from 10 for a low energy and a wide gap. First a learned NEP potential quenched them from the melt at a median rate of about 0.5 K/ps under 0.3 GPa, and the learned PET-MAD-S 1.6 annealed those. r²SCAN, in an earlier build of our DFT code, then aged each by keeping whichever of over 100 local disturbances lowered it, and r²SCAN+rVV10 relaxed it to zero stress. This record uses 2 of them.", "check_against_measurements": "We found no measured energy of solution or charge level to check these against. In As₂Se₃, cells with Cu, Ag or Au are stablest at −1 at mid-gap, while tracers of all three drift as about +1 in the real glass. In HSE06, +1 lies under 0.1 eV higher (4% of the gap or less). The guest's Bader charge is nearly the same at both, so the glass holds the two further electrons. Ten ions' bonds in silica, two silicate glasses and As₂Se₃ were a mean of 3.7% from those in X-ray absorption, and mostly too long, which missed our mark of 3%. The measured ions have compensating charges nearby, which these lack, and six are in a glass of another composition.", "known_errors": "Cells scatter by a median 0.14 eV, and in 10 trials another seed's first search moved the stablest energy by a mean of 0.15 eV (each about 6% of a typical one), and at worst by 0.65 eV. In cells four times as large, 9 energies at charge +1 moved by a mean of 0.02 eV (about 1%), 16 at +2 by 0.10 eV (2%), and 10 at higher charges by 0.25 eV (5%), and at worst by 0.53 eV. About a tenth of charged sites have a potential that is centred away from the guest, and can be further off. VASP's r²SCAN, at the same structures, differed from 21 energies of solution by a mean of 0.04 eV (1.5%). A search twice as hard found a site over 0.1 eV lower for 16 of 81 charges, and ended that much higher for 3. Real films have rarer and deeper sites, and other defects, than a few small cells do, and their density may differ.", "film_alone": {"atoms_in_a_cell": {"As": 30, "Ge": 20, "Se": 50}, "density_g_per_cm3": 4.48, "r²SCAN_permittivity_at_Γ_as_a_median_of_three_cells": {"static": 9.21, "optical": 6.99}, "gap_at_Γ_eV": {"r²SCAN": 1.32, "r²SCAN+rVV10": 1.31, "PBEsol": 1.06, "HSE06": 1.78, "DD-PBE0": 1.85}, "flaws_summed_over_these_cells": {"As with 4 bonds": 1, "Ge with 3 bonds": 2, "Ge with 2 bonds": 2, "Se with 3 bonds": 3, "Se with 1 bonds": 2}}, "definitions": "An energy of solution is that of moving one atom from its own crystal (fcc Ca, relaxed in each semilocal method on a dense mesh), or from the vacuum, to the lowest site found in a cell. Any electrons go to or from the middle of that method's gap. A real contact sets another Fermi level, and each eV higher adds the charge × 1 eV, so a negative energy needn't mean that the metal dissolves. A charge is the whole cell's, and needn't be the guest's oxidation state. Its images are corrected by Kumagai and Oba's scheme. Charges from 0 to +2 were tried. A learned potential relaxed over 100 starts in a cell, in its voids and its bonds, and at each charge r²SCAN relaxed the lowest few and some others. The guest replaces no atom, so a slow reaction with the film could end lower. A charge has values only if r²SCAN leaves no loose electron, hole or spin in the film in at least half of the cells, though the film's own bonds may take up or give a pair of electrons. A level under 0 or over the gap lies in a band. Two of the film's atoms count as bonded up to 0.33 Å over their covalent radii's sum, unless both are Si, Ge, B or P and they share two or more N, O or C neighbours. A bond is listed as broken or made only if their distance also changes by over 0.5 Å, and a metal's contacts with metals, Si or Ge aren't listed.", "stablest_charge_at_mid-gap": {"r²SCAN": "0", "r²SCAN+rVV10": "0", "PBEsol": "0", "HSE06": "0", "DD-PBE0": "0"}, "its_mean_energy_of_solution_eV": {"from_its_crystal": {"r²SCAN": -3.54, "r²SCAN+rVV10": -3.69, "PBEsol": -3.3}, "from_the_free_atom": {"r²SCAN": -5.64, "r²SCAN+rVV10": -5.93, "PBEsol": -5.41, "HSE06": -5.1, "DD-PBE0": -5.04}}, "mean_charge_levels_over_the_valence_edge_eV": {"r²SCAN": {"+2/0": 0.2}, "r²SCAN+rVV10": {"+2/0": 0.19}, "PBEsol": {"+2/0": 0.15}, "HSE06": {"+2/0": 0.52}, "DD-PBE0": {"+2/0": 0.52}}, "methods_agree_on": {"the_stablest_charge": true, "the_sign_from_its_crystal": true, "the_sign_from_the_free_atom": true}, "by_charge": {"0": {"mean_from_its_crystal_eV": {"r²SCAN": -3.54, "r²SCAN+rVV10": -3.69, "PBEsol": -3.3}, "mean_from_the_free_atom_eV": {"r²SCAN": -5.64, "r²SCAN+rVV10": -5.93, "PBEsol": -5.41, "HSE06": -5.1, "DD-PBE0": -5.04}, "r²SCAN_lowest_sites": {"cell 1": {"from_its_crystal_eV": -3.41, "film's_bonds_changed": {"broken": {"As–Se": 2}, "made": {"As–As": 1}}, "neighbours_Å": "Se 2.91, Se 2.97, Se 3.06, Se 3.07, Se 3.20, Se 3.28", "guest's_Bader_charge_e": 1.54, "cell's_moment_μB": 0, "atoms_within_3.6_Å_of_the_guest_xyz": "Se -2.17 1.40 -1.34; Se 2.06 -1.26 1.72; Se 2.41 1.55 -1.06; Se -0.76 -2.97 -0.18; Se -0.71 0.26 3.11; Se 0.18 2.97 1.40"}, "cell 2": {"from_its_crystal_eV": -3.67, "film's_bonds_changed": {"broken": {"As–Se": 3, "Se–Se": 1}, "made": {"As–Se": 3}}, "neighbours_Å": "Se 2.88, Se 2.89, Se 2.94, As 2.95, Se 2.98, Se 3.17, As 3.46", "guest's_Bader_charge_e": 1.48, "cell's_moment_μB": 0, "atoms_within_3.6_Å_of_the_guest_xyz": "Se 2.68 0.40 0.98; Se -2.33 -1.19 -1.23; Se -0.33 -1.64 2.42; As 0.32 2.85 0.69; Se -0.74 1.59 2.41; Se 1.15 -2.87 -0.69; As 2.17 0.38 -2.67; As 1.81 -0.45 2.99"}}}, "+1": {"mean_from_its_crystal_eV": {"r²SCAN": -2.97, "r²SCAN+rVV10": -3.13, "PBEsol": -2.9}, "mean_from_the_free_atom_eV": {"r²SCAN": -5.08, "r²SCAN+rVV10": -5.37, "PBEsol": -5.01, "HSE06": -4.58, "DD-PBE0": -4.5}, "r²SCAN_lowest_sites": {"cell 1": {"from_its_crystal_eV": -2.93, "charge_correction_in_that_eV": 0.16, "film's_bonds_changed": {"broken": {"As–Se": 1, "Ge–Se": 1}, "made": {"As–Se": 1, "Ge–Se": 1}}, "neighbours_Å": "Se 2.90, Se 2.93, Se 3.02, Se 3.08, Se 3.12, As 3.12, Se 3.14, As 3.51", "guest's_Bader_charge_e": 1.5, "cell's_moment_μB": 1.0, "guest's_Hirshfeld_moment_μB": 0.02, "lowest_empty_level": {"over_the_film's_valence_edge_eV": 0.52, "share_on_the_guest": 0.02}, "atoms_within_3.6_Å_of_the_guest_xyz": "Se -2.82 0.55 0.38; Se 1.11 -1.08 2.49; Se -1.01 -0.75 -2.75; Se 2.05 -2.11 -0.93; Se -1.57 -2.66 0.45; As 0.61 2.98 -0.73; Se 2.42 1.46 -1.36; As -0.94 1.76 2.89"}, "cell 2": {"from_its_crystal_eV": -3.02, "charge_correction_in_that_eV": 0.14, "film's_bonds_changed": {"broken": {"As–Se": 3, "Se–Se": 1}, "made": {"As–Se": 4}}, "neighbours_Å": "Se 2.89, Se 2.89, As 2.98, Se 3.00, Se 3.11, Se 3.17, As 3.40", "guest's_Bader_charge_e": 1.5, "cell's_moment_μB": 1.0, "guest's_Hirshfeld_moment_μB": 0.02, "atoms_within_3.6_Å_of_the_guest_xyz": "Se -2.36 -1.22 -1.14; Se 2.64 0.42 1.10; As 0.36 2.87 0.72; Se -0.29 -1.55 2.55; Se 1.18 -2.81 -0.60; Se -0.98 1.78 2.42; As 2.21 0.41 -2.56"}}}, "+2": {"mean_from_its_crystal_eV": {"r²SCAN": -2.61, "r²SCAN+rVV10": -2.77, "PBEsol": -2.55}, "mean_from_the_free_atom_eV": {"r²SCAN": -4.72, "r²SCAN+rVV10": -5.0, "PBEsol": -4.66, "HSE06": -4.35, "DD-PBE0": -4.23}, "r²SCAN_lowest_sites": {"cell 1": {"from_its_crystal_eV": -2.98, "charge_correction_in_that_eV": 0.6, "film's_bonds_changed": "none", "neighbours_Å": "Se 2.90, Se 2.93, Se 2.97, Se 2.98, Se 3.09, Ge 3.37, As 3.51", "guest's_Bader_charge_e": 1.52, "cell's_moment_μB": 0, "atoms_within_3.6_Å_of_the_guest_xyz": "Se 0.69 2.56 1.18; Se -1.58 1.26 -2.12; Se 2.04 -1.41 1.64; Se 1.98 1.17 -1.89; Se -2.62 -1.62 -0.19; Ge -1.93 0.60 2.70; As 1.37 -2.12 -2.45"}, "cell 2": {"from_its_crystal_eV": -2.25, "charge_correction_in_that_eV": 0.64, "film's_bonds_changed": {"broken": {"As–Se": 1}, "made": {"As–Se": 1}}, "neighbours_Å": "Se 2.99, As 3.04, Se 3.08, Se 3.09, Se 3.12, Se 3.19, As 3.46", "guest's_Bader_charge_e": 1.53, "cell's_moment_μB": 0, "atoms_within_3.6_Å_of_the_guest_xyz": "Se 2.78 0.19 -1.08; As -1.20 -2.67 -0.83; Se -2.15 2.16 -0.43; Se -0.58 0.04 -3.04; Se 1.23 2.62 1.16; Se 1.79 -1.93 1.80; As -2.17 -1.48 2.25"}}}}, "doubts": ["Some of these results are doubtful; see the notes after them."], "notes_on_the_results": {"doubts": ["No lower charge than the stablest was tried.", "At charge 0 in cell 1, the guest binds to or undoes a flaw of the cell's own (Ge with 2 bonds), which may hold some of the charge, and may be rarer in a real film.", "At charge 0 in cell 2, the guest binds to or undoes a flaw of the cell's own (Se with 1 bonds, Se with 3 bonds), which may hold some of the charge, and may be rarer in a real film.", "At charge +1 in cell 1, the guest binds to or undoes a flaw of the cell's own (As with 4 bonds, Ge with 2 bonds, Se with 1 bonds), which may hold some of the charge, and may be rarer in a real film.", "At charge +1 in cell 1, the film ends 0.21 eV lower in r²SCAN once the guest is taken out again, and that gain isn't counted.", "At charge +1 in cell 2, in r²SCAN, r²SCAN+rVV10 and PBEsol, a hole lies in the film, or in a new bond between its anions.", "At charge +1 in cell 2, the guest binds to or undoes a flaw of the cell's own (Se with 1 bonds, Se with 3 bonds), which may hold some of the charge, and may be rarer in a real film.", "At charge +2 in cell 1, the guest binds to or undoes a flaw of the cell's own (Ge with 3 bonds, Se with 1 bonds), which may hold some of the charge, and may be rarer in a real film.", "At charge +2 in cell 2, the guest binds to or undoes a flaw of the cell's own (Se with 1 bonds, Se with 3 bonds), which may hold some of the charge, and may be rarer in a real film.", "At charge +2 in cell 2, the film ends 0.20 eV lower in r²SCAN once the guest is taken out again, and that gain isn't counted."]}, "run_times": ["the guest's starting places, by geometry alone, 2 runs: 10 to 16 s each on 4 vCPUs (AMD EPYC 9755).", "relaxations with a learned potential, and not DFT, 12 runs (101 atoms): 3 to 15 s each on one shared H100.", "relaxations at each charge, in r²SCAN at the searches' cutoff, in our DFT code, 2 runs (101 atoms): 111 to 117 s each on one H100.", "single points in r²SCAN, then r²SCAN+rVV10, then PBEsol, with the search for lower states, in our DFT code, 8 runs (100 to 101 atoms): 223 to 1,232 s each on 8 vCPUs (AMD EPYC, AMD EPYC 9755, Intel Xeon).", "single points in HSE06, then DD-PBE0, with the search for lower states, in our DFT code, 2 runs (100 atoms): 1,172 to 3,849 s each on 16 vCPUs (AMD EPYC, Intel Xeon).", "single points in HSE06, then DD-PBE0, with the search for lower states, in our DFT code, 6 runs (101 atoms): 37 to 65 s each on one H100.", "relaxations of the film with the guest taken out, in r²SCAN at the searches' cutoff, in our DFT code, 2 runs (100 atoms): 923 to 1,062 s each on 4 vCPUs (AMD EPYC 9755).", "single points in r²SCAN, with the search for lower states, in our DFT code, 2 runs (100 atoms): 157 to 493 s each on 8 vCPUs (AMD EPYC 9755).", "relaxations at each charge, in r²SCAN at the searches' cutoff, in our DFT code (101 atoms): 633 s on 4 vCPUs (AMD EPYC 9755).", "the free atom in r²SCAN, in our DFT code (1 atoms): 54 s on 8 vCPUs (AMD EPYC).", "the free atom in r²SCAN+rVV10, in our DFT code (1 atoms): 56 s on 8 vCPUs (AMD EPYC).", "the free atom in PBEsol, in our DFT code (1 atoms): 7 s on 8 vCPUs (AMD EPYC).", "the free atom in HSE06, in our DFT code (1 atoms): 33 s on 8 vCPUs (AMD EPYC).", "the free atom in DD-PBE0, in our DFT code (1 atoms): 101 s on 8 vCPUs (AMD EPYC 9755).", "the guest's own crystal, relaxed in r²SCAN, in our DFT code (1 atoms): 35 s on 8 vCPUs (AMD EPYC).", "the guest's own crystal, relaxed in r²SCAN+rVV10, in our DFT code (1 atoms): 47 s on 8 vCPUs (AMD EPYC).", "the guest's own crystal, relaxed in PBEsol, in our DFT code (1 atoms): 14 s on 8 vCPUs (AMD EPYC)."]}